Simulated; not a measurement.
{"material": "amorphous Si₃₃H₂₈N₂₈C₁₁ at 2.725 g/cm³", "nominal_atomic_percent": {"C": 11.0, "H": 28.0, "N": 28.0, "Si": 33.0}, "how_its_cells_were_made": "Learned potentials (NEPs) cooled 6 melts of about 124 atoms (starting temperature 3800 to 4000 K) at 8.6 to 34 K/ps, at the stated density. Of several coolings of each, the amorphous one of lowest energy was annealed by the learned potential PET-MAD. The amorphous ones were 1 from NEP89 and 5 from the NEP fitted to PBEsol. VASP, in r²SCAN+rVV10 without spin, then relaxed each glass's atoms at 0 K. Springs hindered gas molecules from forming while it was hot. The density is an input. So fast a quench leaves far more dangling bonds than a real film has, and the composition may really crystallise or unmix.", "cell": "Number 6 of 6. One cell's values scatter about the glass's.", "atoms_in_the_cell": {"C": 14, "H": 35, "N": 35, "Si": 41}, "structure": {"method": "A learned potential's quench, last relaxed in r²SCAN+rVV10 by our DFT code.", "cubic_cell_side_angstrom": 10.399, "positions_angstrom": {"C": [[9.07, 5.86, 4.41], [0.31, 0.78, 9.11], [5.44, 0.77, 8.92], [2.75, 1.99, 8.39], [8.21, 3.09, 5.84], [2.0, 7.5, 7.53], [7.47, 0.28, 6.52], [9.84, 5.54, 9.01], [3.92, 8.27, 5.44], [5.96, 9.88, 3.96], [6.87, 7.66, 6.11], [6.42, 4.8, 5.24], [1.05, 9.84, 1.46], [7.69, 4.84, 0.44]], "H": [[1.12, 4.09, 4.28], [10.12, 1.01, 6.1], [1.82, 6.72, 1.05], [1.06, 10.15, 2.51], [5.62, 8.59, 1.26], [10.08, 10.36, 8.81], [1.26, 10.07, 6.72], [7.66, 2.65, 9.54], [10.08, 3.28, 9.81], [10.14, 4.66, 8.47], [8.92, 5.33, 6.93], [8.51, 4.1, 0.46], [2.75, 0.19, 10.08], [10.29, 2.94, 7.47], [5.12, 10.13, 8.76], [3.73, 9.35, 5.63], [2.58, 3.69, 2.71], [6.58, 1.51, 2.08], [4.32, 6.19, 4.46], [7.66, 3.33, 2.1], [0.16, 6.1, 6.44], [3.23, 4.22, 8.48], [2.09, 2.48, 7.66], [6.77, 4.25, 0.42], [4.56, 5.03, 2.91], [1.06, 0.04, 4.39], [1.62, 4.73, 7.73], [10.21, 6.39, 8.47], [6.7, 7.84, 0.24], [2.1, 5.23, 10.28], [10.31, 5.52, 9.99], [3.16, 9.88, 7.85], [0.28, 3.92, 5.94], [1.73, 2.07, 5.51], [1.46, 6.62, 9.76]], "N": [[7.78, 5.72, 1.64], [4.35, 2.8, 0.34], [8.39, 9.39, 1.82], [6.65, 1.25, 1.1], [4.99, 5.22, 2.01], [6.39, 7.11, 3.59], [0.21, 4.79, 2.04], [5.84, 7.69, 0.81], [1.53, 2.24, 0.75], [5.91, 2.18, 4.26], [7.63, 7.41, 9.06], [10.07, 8.21, 10.13], [3.63, 3.9, 4.91], [2.22, 6.27, 3.55], [8.75, 8.79, 4.55], [8.02, 2.3, 8.65], [6.95, 5.34, 7.96], [4.25, 0.06, 1.32], [3.32, 1.25, 3.72], [3.2, 8.88, 2.92], [8.01, 10.07, 9.5], [8.56, 0.94, 3.94], [2.51, 4.45, 0.4], [9.31, 1.41, 1.18], [0.94, 8.14, 5.0], [4.76, 5.6, 9.79], [4.57, 1.24, 6.13], [0.55, 2.31, 3.2], [3.16, 8.13, 0.02], [5.02, 7.84, 8.35], [9.51, 8.64, 7.32], [4.33, 5.85, 6.93], [5.37, 3.36, 7.64], [8.25, 3.44, 2.93], [10.26, 7.43, 2.52]], "Si": [[2.08, 0.14, 8.72], [9.03, 5.11, 2.71], [2.19, 4.95, 4.7], [2.54, 7.9, 4.2], [8.19, 8.94, 6.2], [6.49, 7.06, 7.78], [7.12, 3.35, 4.41], [4.24, 4.52, 0.65], [3.78, 7.52, 7.12], [6.25, 6.41, 2.07], [7.22, 0.74, 8.38], [4.22, 2.3, 4.75], [1.64, 1.38, 4.2], [9.35, 1.94, 2.81], [10.0, 8.66, 1.35], [9.92, 7.58, 4.19], [4.56, 4.77, 8.26], [1.58, 5.85, 6.78], [8.88, 8.59, 9.03], [2.7, 2.81, 10.06], [6.03, 0.73, 5.34], [4.48, 1.85, 7.75], [1.34, 3.41, 1.98], [8.75, 1.35, 5.67], [5.65, 8.23, 4.73], [0.48, 0.92, 0.53], [1.63, 8.04, 9.35], [4.56, 7.33, 9.93], [9.38, 4.58, 5.79], [7.89, 9.79, 3.44], [2.86, 9.33, 1.21], [7.32, 6.33, 4.87], [6.86, 3.95, 6.92], [4.69, 5.15, 5.4], [5.11, 1.22, 0.33], [1.12, 6.27, 2.22], [8.04, 0.3, 0.72], [0.82, 8.65, 6.69], [8.05, 5.74, 9.23], [4.25, 10.29, 3.05], [9.81, 2.33, 8.73]]}}, "density": {"method": "It's an input.", "g_per_cm3": 2.72}, "pressure": {"method": "The static pressure at that density, in r²SCAN+rVV10 by our DFT code.", "known_error": "It was within 1.5 GPa of VASP's in 19 films. It depends on the quench, and isn't a prediction of a deposited film's stress.", "gpa": 3.7}, "thermal_conductivity": {"method": "Calculated by the harmonic theory of Allen and Feldman, in r²SCAN+rVV10 without spin, by our plane-wave PAW DFT code. That relaxed the cell's atoms again at its volume, to 0.003 eV/Å, and found its force constants by perturbation theory, at 500 eV and the k-point (¼, ¼, ¼). They were interpolated to 4×4×4 wavevectors, with the long-ranged forces of the Born charges. A mode's diffusivity sums its couplings to the others by the heat flux, and we gave that sum's delta function a Gaussian's standard deviation of 1.9 meV, which is four spacings of the lower half of the modes. The modes have Bose–Einstein statistics, and the structure is frozen at every temperature. Anharmonicity, the long free paths of sound waves, any electrons' heat and a film's interfaces are left out.", "known_error": "It failed its check, and can read far too low. For 17 films of silicon nitride, silicon and carbon at room temperature, it gave a median 0.7 of the measured value, and 0.4 to 1.0 for eight in ten. It told them apart no better than one constant does. Hydrogenated silicon came out at a third of the measured value, and a bulk diamond-like carbon at under a tenth. Three carbon films read 0.8 to 1.5 at room temperature, and 0.4 to 0.9 at 100 K.", "cautions": ["Some of these results are doubtful; see the notes after them."], "at_300_k_w_per_m_k": 1.16, "along_x_y_and_z_at_300_k_w_per_m_k": [1.16, 1.09, 1.24], "by_temperature_w_per_m_k": {"100 K": 0.439, "150 K": 0.699, "200 K": 0.897, "250 K": 1.05, "300 K": 1.16, "400 K": 1.32, "500 K": 1.42, "600 K": 1.48}, "notes_on_the_results": {"cautions": ["In this cell, halving or doubling the Gaussian changes the value at 100 K by 17%."]}}, "dielectric_response": {"method": "Perturbation theory in r²SCAN+rVV10 by our DFT code, on a shifted 2×2×2 mesh, with the ions' part from the harmonic modes at Γ. One soft mode can dominate that part in a cell.", "known_error": "These weren't checked against measurements, and defect levels in a quenched cell's gap can inflate them. In 16 cells the electronic constant was a median 7% above that of a method in VASP, and the static one 11%.", "electronic_dielectric_constant": 4.77, "static_dielectric_constant": 9.17, "mean_born_charges_e": {"C": -1.99, "H": -0.17, "N": -2.53, "Si": 2.98}}, "run_times": ["r²SCAN+rVV10 relaxation, perturbation theory with a field and Allen–Feldman sums in our DFT code (125 atoms): 832 s on 16 vCPUs (AMD EPYC)."]}